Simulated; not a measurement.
{"formula": "ScPtAlSi", "space_group": "C2/m", "property": "Bader charges", "method": {"name": "r²SCAN, with Bader's analysis of the density", "program": "our DFT code", "known_error": "In our tests on over 100 crystals, our DFT code's and VASP's mean charges of an element differed by 0.01 e in the median, and by about 0.3 e at most, in perchlorates, where our DFT code's match a calculation with all the electrons."}, "notes": ["A Bader charge is not an oxidation state: in a salt it's usually smaller, and in an alloy it also counts how the atoms share the space.", "Our own script averages the atoms' charges, and gives any maximum of the density on a bond between two like atoms of a non-metal or metalloid to those atoms.", "Electrons between the atoms, as in an electride, count as an atom's unless the density has a maximum there.", "The values leave out spin–orbit coupling."], "values": {"mean_charges_e": {"Sc": 1.57, "Pt": -2.75, "Al": 1.22, "Si": -0.04}, "mean_basin_volumes_Å3": {"Sc": 11.1, "Pt": 27.9, "Al": 11.0, "Si": 15.4}}, "structure": {"cell": {"a": 9.696, "b": 4.138, "c": 6.523, "beta": 91.92}, "sites": [["Sc", "4i", 0.075, 0, 0.2579], ["Pt", "4i", 0.2084, 0, 0.7279], ["Al", "4i", 0.3615, 0, 0.0507], ["Si", "4i", 0.3789, 0, 0.4501]], "relaxed_in": "r²SCAN", "starting_structure": "a calculated one from the Open Quantum Materials Database"}, "ground_state": {"method": "r²SCAN", "program": "our DFT code", "energy_above_hull_meV_per_atom": 71, "magnetic_order": "none"}, "run_times": {"this_property": ["Our DFT code, r²SCAN single point with Bader charges (8 atoms, 750 k-points): 16 s on 16 vCPUs (Intel Xeon)."]}}